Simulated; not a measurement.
{"formula": "NdZnPO", "space_group": "R-3m", "property": "electronic permittivity and Born charges", "method": {"name": "HSE06 perturbation theory, with the ions held, on the structure from r²SCAN", "program": "our DFT code", "known_error": "In our tests of HSE06 on 19 crystals without moments, the electronic permittivity was typically 2% from the measured one, and at worst 35% too low, but no tested crystal had 4f in the core."}, "notes": ["The indices and the reflectance, at normal incidence, hold well below the gap and above the vibrations, and the polarisability is by Clausius and Mossotti's relation. A single permittivity is a mean over directions, and the single index and the reflectance follow from the mean electronic permittivity. The principal indices are listed lowest first, and the birefringence is their spread.", "Tensors have x along a and y in the plane of a and b, and a Born tensor is that of the atom at its site's listed position, with a row for each direction of the field.", "The structure's stability wasn't tested in HSE06.", "The remaining notes are on the crystal's structure and ground state.", "Nd is calculated as trivalent, with its 4f electrons held in the core, so their moment and levels are left out. Its PAW file is pslibrary's, regenerated with an added f projector that was set by agreement with VASP.", "The gap in r²SCAN is typically 20 to 30% too narrow, by our tests."], "caution": "Some of these results are doubtful; see the notes after them.", "values": {"electronic_permittivity": 7.32, "refractive_index": 2.7, "principal_refractive_indices": [2.604, 2.754, 2.754], "birefringence": 0.151, "reflectance_below_the_gap": 0.212, "electronic_polarisability_Å3_per_formula_unit": 11.5, "electronic_permittivity_tensor": [[7.58, 0, 0], [0, 7.58, 0], [0, 0, 6.78]], "born_charges_e": [{"site": "Nd", "mean": 4.33, "tensor": [[3.88, 0, 0], [0, 3.88, 0], [0, 0, 5.23]]}, {"site": "Zn", "mean": 1.7, "tensor": [[1.92, 0, 0], [0, 1.92, 0], [0, 0, 1.27]]}, {"site": "P", "mean": -2.83, "tensor": [[-2.97, 0, 0], [0, -2.97, 0], [0, 0, -2.56]]}, {"site": "O", "mean": -3.2, "tensor": [[-2.83, 0, 0], [0, -2.83, 0], [0, 0, -3.94]]}]}, "structure": {"cell": {"a": 3.979, "c": 31.129}, "sites": [["Nd", "6c", 0, 0, 0.1186], ["Zn", "6c", 0, 0, 0.3039], ["P", "6c", 0, 0, 0.3853], ["O", "6c", 0, 0, 0.1949]], "relaxed_in": "r²SCAN", "starting_structure": "a calculated one from the Materials Project"}, "ground_state": {"method": "r²SCAN", "program": "our DFT code", "energy_above_hull_meV_per_atom": 0, "magnetic_order_without_4f_moments": "none"}, "repeats": [{"of": "the electrons' response", "report": ["Electronic permittivity: no result. By our estimate, VASP's finite fields in HSE06 would take longer for this cell and gap than we allow."]}], "notes_on_the_results": {"notes": ["The field's k-mesh was a little too coarse. So HSE06's response is corrected by two thirds of the change that r²SCAN shows from that mesh to a converged one, since HSE06's electronic permittivity changed by about that share in our tests. Uncorrected, the mean electronic permittivity is 7.12.", "Where the gap without exact exchange is narrow or closed, as it is here, HSE06's electronic permittivity can be far off.", "The remaining notes are on the crystal's structure and ground state.", "Learned potentials relaxed some other structures of this formula and put them higher, and DFT didn't calculate them, so one may still be lower."]}, "run_times": {"this_property": ["Our DFT code, HSE06 single point (8 atoms, 49 k-points): 61 s on 16 vCPUs (Intel Xeon).", "Our DFT code, HSE06 DFPT permittivity and Born charges with their ground state (8 atoms, 49 k-points): 9.7 min on 16 vCPUs (Intel Xeon).", "Our DFT code, r²SCAN DFPT permittivity and Born charges with their ground state, 2 runs (8 atoms): 1.8 min (49 k-points) and 11 min (98 k-points, 768-point k-mesh for the field's response in a reduced basis, 2,592-point k-mesh for the sum of the electric susceptibility) on 4 vCPUs.", "Together these used 3.7 vCPU-hours."]}}